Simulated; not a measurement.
{"formula": "Ti3RuSe6", "space_group": "R-3", "property": "plasma frequency and Fermi velocity", "method": {"name": "r²SCAN", "program": "The DFT code and BoltzTraP2 26.3.1", "known_error": "In our tests on 28 metals, its plasma frequencies missed the measured ones by 13% in the median and were mostly too high, most of all in the magnets Fe and FeSn, at 1.7 and 2.6 times the measured."}, "notes": ["BoltzTraP2 interpolated the bands from 568 irreducible k-points. The sums over the Fermi surface are at 300 K, without spin–orbit coupling. The plasma frequency is Drude's, unscreened. All electrons are taken to have one mean free path λ, which isn't calculated. Correlations that make electrons heavier are left out.", "These are the figures of the magnetic order that is given, and can change much with that order."], "caution": "The crystal's structure or ground state is in some doubt; see the notes after the results.", "values": {"plasma_frequency_eV": 2.02, "rms_fermi_velocity_1e5_m_per_s": 2.44, "resistivity_times_mean_free_path_1e-16_ohm_m2": 31.1, "lowest_plasma_frequency_eV": 1.64, "highest_plasma_frequency_eV": 2.18, "resistivity_times_mean_free_path_along_best_axis_1e-16_ohm_m2": 26.6, "resistivity_times_mean_free_path_along_worst_axis_1e-16_ohm_m2": 46.8, "spin_polarisation_of_current_percent": 24}, "structure": {"cell": {"a": 6.182, "c": 17.818}, "sites": [["Ti", "3a", 0, 0, 0], ["Ti", "6c", 0, 0, 0.3328], ["Ru", "3b", 0, 0, 0.5], ["Se", "18f", 0.001, 0.3349, 0.5804]], "relaxed_in": "r²SCAN", "starting_structure": "a calculated one from the Alexandria database"}, "ground_state": {"method": "r²SCAN", "program": "dft", "energy_above_hull_meV_per_atom": 34, "magnetic_order": "ferromagnetic", "kind_of_order_is_decided_in_this_method": false}, "notes_on_the_results": {"notes": ["The plasma frequency is 2.18 eV in the ab plane and 1.64 along c, with a root mean square of 2.02.", "The resistivity times λ is 26.6 × 10⁻¹⁶ Ω m² in the ab plane and 46.8 along c, with a harmonic mean of 31.1.", "The mean plasma frequency is 1.58 eV for the majority spin and 1.25 eV for the minority spin, which add in squares. In these sums the two spins have 0.29 and 0.22 states per eV and atom, with root-mean-square velocities of 2.55 and 2.29 × 10⁵ m/s. With one relaxation time, the current's spin polarisation is 24%, in favour of the majority spin.", "The remaining notes are on the crystal's structure and ground state.", "The magnetic order is undecided, since the lowest states are too close to rank with confidence. DFT often gives a metal weak moments that the real one lacks, so this one's may not be real."]}, "run_times": {"this_property": ["r²SCAN single point with band energies, 5 runs (10 atoms, 448 k-points, spin-polarised): from 19 s (bands at 226 k-points) to 72 s (bands at 568 k-points) on 16 vCPUs, summing to 3.5 min.", "BoltzTraP2, band interpolation and Boltzmann transport, 3 runs (10 atoms, 8 bands): from 3 s (74 irreducible k-points) to 4 s (568 irreducible k-points) on 4 vCPUs (Intel Xeon), summing to 10 s.", "Together these used 56 vCPU-minutes."]}}